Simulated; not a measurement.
{"formula": "BiCrO3", "space_group": "C2/c", "property": "magnetocrystalline anisotropy and orbital moments", "method": {"name": "r²SCAN with spin–orbit coupling, in the projected form, by second variation, without the spins' canting", "program": "dft", "known_error": "On insulators with first-row d³ or high-spin d⁵ ions in our tests, it missed the measured anisotropy by up to 0.35 meV per magnetic atom. On eight of those in the DFT code, second variation missed by up to 0.13 meV, which was half of that crystal's measured value, and gave the wrong sign for one with a tiny anisotropy. r²SCAN has no unique form for spins that can tilt. On 60 random magnets with small cells, in the DFT code but with older PAW data and coarser k-meshes, the spin–orbit part in its multicollinear form, which we trust less, differed from the projected form's by a median of 21%, and had the other sign for 6."}, "notes": ["In the calculated order, spins are opposed in half of the Cr1–Cr2 pairs at 3.88 Å and in all at 3.96 Å. An element's sites are numbered as they come in the structure. The real crystal's pattern can be another.", "With so heavy an element, second variation can be a third off a self-consistent result.", "The anisotropy is for 0 K, and includes the dipolar energy. We haven't tested the orbital moments against measurements.", "The remaining notes are on the crystal's structure and ground state.", "The measured crystal that matches it was made under high pressure, and may be only metastable at normal pressure.", "In our tests on oxides, the gap in r²SCAN with a U missed measured ones by 0.5 eV on average, and was about as often too wide as too narrow.", "With spin–orbit coupling a gap in r²SCAN+U is usually too narrow, so it needn't be nearer the real one than the gap without.", "r²SCAN+U can choose the wrong magnetic order, or give one to a crystal that really has none."], "caution": "Some of these results are doubtful; see the notes after them.", "values": {"anisotropy_constant_MJ_per_m3": 0.35, "anisotropy_energy_meV_per_magnetic_atom": 0.13, "easy_axis": "[1 0 0.56]", "hard_axis": "b", "direction_is_clear_of_the_known_error": false, "orbital_moments_μB": {"spins along [1 0 0.56]": {"Cr1": -0.029, "Cr2": -0.033, "O1": 0.0}, "spins along [−0.31 0 1]": {"Cr1": -0.032, "Cr2": -0.028, "O1": -0.004}}}, "structure": {"cell": {"a": 9.49, "b": 5.506, "c": 9.626, "beta": 108.71}, "sites": [["Bi", "8f", 0.1333, 0.2098, 0.6308], ["Cr", "4c", 0.25, 0.25, 0], ["Cr", "4e", 0, 0.2391, 0.25], ["O", "8f", 0.0861, 0.1968, 0.0863], ["O", "8f", 0.1449, 0.0238, 0.8419], ["O", "8f", 0.1543, 0.4718, 0.3668]], "relaxed_in": "r²SCAN+U (U = 1 eV on Cr)", "starting_structure": "a measured one from the Crystallography Open Database"}, "measured": ["The measured direction of the moments is perpendicular to the 5.5 Å axis, at 1.5 K, by neutron diffraction, on a powder (Behr et al., Physical Review B, 2022).", "A measured direction is that of the real order, which may not be the calculated one, and can change with temperature."], "ground_state": {"method": "r²SCAN+U", "program": "dft", "energy_above_hull_meV_per_atom": 20, "magnetic_order": "antiferromagnetic"}, "notes_on_the_results": {"notes": ["Spin–orbit coupling is added to the collinear state by second variation. In r²SCAN the spin moments within atomic spheres are Cr1 ±2.37, Cr2 ±2.39 μB. This calculation leaves out the U, so its moments and gap differ from the ground state's. Without spin–orbit coupling, and on a rough k-mesh, the gap is about 1.7 eV.", "The easiest direction comes out as [1 0 0.56]. Spins along [−0.31 0 1] cost 0.131 meV per magnetic atom more, and along b, the hardest, 0.324. The barrier between the first two is K = 0.352 MJ/m³, to within about 0.003 from the k-points and their smearing. In our tests on insulators semilocal functionals have missed by as much as this K, so which direction is easiest is in some doubt.", "In meV per magnetic atom, the energy along [−0.31 0 1] less that along [1 0 0.56] is made of +0.154 from spin–orbit coupling in second variation and −0.024 from the dipolar fields between the atoms (without a sample's shape). Half the change in each element's spin–orbit energy is Bi +0.131, Cr +0.035, O +0.000. That splits what two elements cause together equally between them, and would add up to the first part if second order were exact.", "Orbital moments are means over a site's atoms, projected on orthogonalised (Löwdin) atomic orbitals, in second variation, and positive where parallel to the atom's spin.", "The dipolar part is summed over the spin density of the run without spin–orbit coupling. It leaves out each atom's field on itself, taking an atom to be all the points that lie nearest to it.", "In its projected form, r²SCAN sees the spin density only along the direction that is being tested, so a tilt of the spins away from that direction has no exchange field. Symmetry lets the spins cant when they lie along some of these directions. The projected form leaves out the energy of that canting, which can exceed the whole anisotropy, and reverse its sign. Second variation in the multicollinear form, which includes canting but can also give an ion a false anisotropy, above all one of spin ½, would make the whole energy along [−0.31 0 1] less that along [1 0 0.56] +0.149 meV per magnetic atom, in place of +0.131.", "The finest k-mesh has 192 points, with a smearing of 0.05 eV. The directions are compared by their free energies at that smearing. The PAW data and the cutoff, of 594 eV, are the defaults of the DFT code.", "The remaining notes are on the crystal's structure and ground state.", "The ground state's band edges weren't searched for again with spin–orbit coupling, so its gap with that may be too wide."]}, "run_times": {"this_property": ["r²SCAN single point (40 atoms, 24 k-points, spin-polarised): 44 s on 8 vCPUs (Intel Xeon).", "NumPy and SciPy, dipolar sum over the spin density: 29 s on 8 vCPUs (Intel Xeon).", "r²SCAN single point with force-theorem magnetic anisotropy, continued from the converged state, 3 runs (40 atoms, 24 k-points, spin-polarised): from 3.8 min to 15 min (192-point k-mesh for the non-self-consistent bands) on 8 vCPUs (Intel Xeon), summing to 28 min.", "Together these used 3.9 vCPU-hours."]}}